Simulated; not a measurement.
{"formula": "NiPt9Zn2", "space_group": "P4/mmm", "property": "magnetic ground state among collinear orders", "method": {"name": "r²SCAN", "program": "dft", "known_error": "On metals of V to Ni other than oxides and halides in our tests, it told rightly whether a magnet has a net moment or is an antiferromagnet in 82 of 96, made strong magnets' net moments 14% too large on average, and gave moments to 13 of 22 that have no magnetic order. Its competing phases and elements may have used any of our builds. Put on one zero, their energies agreed within 0.13 meV per atom in nine of ten, but about one magnetic run in fifty ended in another state."}, "notes": ["The moments are spins alone, and a site's is that within a sphere whose radius is about 0.4 of its atom's shortest bond.", "The values with spin–orbit coupling rest on a further run, with no atom moved and the spins started along c. All the others leave it out.", "Plain r²SCAN's moments in the antiferromagnetic metals that we tested were about right where the measured ones are large, but 1 to 2 μB too high where those are about 2 μB or less. Plain r²SCAN also gives moments, small or large, to many metals that have no magnetic order."], "caution": "Some of these results are doubtful; see the notes after them.", "structure": {"cell": {"a": 3.887, "c": 11.604}, "sites": [["Ni", "1a", 0, 0, 0], ["Pt", "1c", 0.5, 0.5, 0], ["Pt", "2e", 0, 0.5, 0.5], ["Pt", "2h", 0.5, 0.5, 0.332], ["Pt", "4i", 0, 0.5, 0.1637], ["Zn", "2g", 0, 0, 0.3326]], "relaxed_in": "r²SCAN", "starting_structure": "a calculated one from the Alexandria database"}, "values": {"magnetic_order": "antiferromagnetic", "kind_of_order_is_decided_in_this_method": true, "net_moment_μB_per_formula_unit": 0.0, "site_moments_μB": {"Ni": [0.99, -0.99]}, "with_spin_orbit": {"sizes_of_spin_moments_μB": {"Ni": 0.97}}, "without_it_on_the_same_k_points": {"sizes_of_spin_moments_μB": {"Ni": 1.01}}, "list_of_orders": [{"order": "the ground state's order (spins opposed in all of the Ni–Ni pairs at 3.89 Å and all at 11.60 Å)", "energy_meV_per_magnetic_atom": -52}, {"order": "spins opposed in all of the Ni–Ni pairs at 3.89 Å and none at 11.60 Å", "energy_meV_per_magnetic_atom": -49}, {"order": "spins opposed in half of the Ni–Ni pairs at 3.89 Å and all at 11.60 Å", "energy_meV_per_magnetic_atom": -33}, {"order": "spins opposed in half of the Ni–Ni pairs at 3.89 Å and none at 11.60 Å", "energy_meV_per_magnetic_atom": -29}, {"order": "parallel spins", "energy_meV_per_magnetic_atom": 0}]}, "ground_state": {"method": "r²SCAN", "program": "dft", "energy_above_hull_meV_per_atom": 2}, "notes_on_the_results": {"notes": ["By their coarse meshes of k-points, the list's energies can be several meV off.", "Spins are opposed in all of the Ni–Ni pairs at 3.89 Å and in none at 5.50 Å. The spins form alternating (111) layers, 2.7 Å apart.", "This is the lowest state found from seven collinear starts. The list's distances and energies, per Ni, are from rougher runs with fewer k-points, on the structure relaxed from parallel spins. With the full k-points, and relaxed only where that promised a gain, this state lies 64 meV per Ni below parallel spins. Relaxing this order promised next to no gain, so its structure is the one to which the parallel start relaxed. The list leaves out further states, from +5.7 up."]}}